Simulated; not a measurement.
{"formula": "C9H5Cl3N2O", "space_group": "P2_1/c", "property": "Bader charges", "method": {"name": "r²SCAN+rVV10, with Bader's analysis of the density", "program": "our DFT code", "known_error": "In our tests on over 100 crystals, our DFT code's and VASP's mean charges of an element differed by 0.01 e in the median, and by about 0.3 e at most, in perchlorates, where our DFT code's match a calculation with all the electrons."}, "notes": ["Sites are numbered by element in the order of the structure's list, and are given only where an element's atoms differ by 0.05 e or more.", "A Bader charge is not an oxidation state: in a salt it's usually smaller, and in an alloy it also counts how the atoms share the space.", "Our own script averages the atoms' charges, and gives any maximum of the density on a bond between two like atoms of a non-metal or metalloid to those atoms.", "The remaining notes are on the crystal's structure and ground state.", "In a crystal of molecules, the gap in r²SCAN+rVV10 was typically 35 to 45% narrower than by G₀W₀ in our tests."], "values": {"mean_charges_e": {"C": 0.3, "H": 0.12, "O": -0.78, "N": -0.9, "Cl": -0.23}, "charges_of_unlike_sites_e": {"C1": 1.25, "C2": 0.12, "C3": 1.03, "C4": 0.04, "C5": 0.07, "C6": 0.0, "C7": 0.07, "C8": 0.03, "C9": 0.05, "H1": 0.16, "H2": 0.13, "H3": 0.12, "H4": 0.1, "H5": 0.1, "N1": -0.57, "N2": -1.23, "Cl1": -0.2, "Cl2": -0.26, "Cl3": -0.23}, "mean_basin_volumes_Å3": {"C": 9.1, "H": 6.0, "O": 14.1, "N": 15.2, "Cl": 29.2}}, "structure": {"cell": {"a": 7.565, "b": 14.705, "c": 9.738, "beta": 114.05}, "sites": [["C", "4e", 0.0237, 0.1243, 0.1581], ["C", "4e", 0.0426, 0.6403, 0.5049], ["C", "4e", 0.1374, 0.0763, 0.3796], ["C", "4e", 0.233, 0.0133, 0.5038], ["C", "4e", 0.2629, 0.0279, 0.6542], ["C", "4e", 0.3042, 0.5679, 0.97], ["C", "4e", 0.3614, 0.5353, 0.2653], ["C", "4e", 0.4036, 0.6311, 0.0791], ["C", "4e", 0.433, 0.6135, 0.2269], ["H", "4e", 0.0043, 0.7085, 0.5268], ["H", "4e", 0.0152, 0.0885, 0.945], ["H", "4e", 0.2825, 0.5798, 0.8546], ["H", "4e", 0.3825, 0.5227, 0.3803], ["H", "4e", 0.4585, 0.6929, 0.0504], ["O", "4e", 0.0059, 0.192, 0.2434], ["N", "4e", 0.0826, 0.1597, 0.3918], ["N", "4e", 0.1017, 0.0518, 0.2338], ["Cl", "4e", 0.1817, 0.1242, 0.7116], ["Cl", "4e", 0.3024, 0.6317, 0.595], ["Cl", "4e", 0.4331, 0.1889, 0.1331]], "relaxed_in": "r²SCAN+rVV10", "starting_structure": "a measured one from the Crystallography Open Database"}, "ground_state": {"method": "r²SCAN+rVV10", "program": "our DFT code", "energy_above_hull_meV_per_atom": 330, "magnetic_order": "none"}, "notes_on_the_results": {"notes": ["The remaining notes are on the crystal's structure and ground state.", "Its volume ends 7% smaller than in the measured structure from which it began. The calculation leaves out thermal and zero-point expansion."]}, "run_times": {"this_property": ["Our DFT code, r²SCAN+rVV10 single point with Bader charges (80 atoms, 40 k-points): 54 s on 16 vCPUs (Intel Xeon)."]}}